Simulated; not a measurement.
{"formula": "CuCrAsO6", "space_group": "P4_2nm", "property": "magnetic ground state among collinear orders", "method": {"name": "r²SCAN+U (U = 1 eV on Cr)", "program": "dft", "known_error": "On oxides and halides with a U in our tests, it told rightly whether a magnet has a net moment or is an antiferromagnet in 158 of 184, missed measured ordered moments by 0.3 μB on average, and gave an order to 10 of 11 that really have none. Its competing phases and elements may have used any of our builds. Put on one zero, their energies agreed within 0.13 meV per atom in nine of ten, but about one magnetic run in fifty ended in another state."}, "notes": ["The moments are spins alone, and a site's is that within a sphere whose radius is about 0.4 of its atom's shortest bond.", "A label such as O1 counts that element's sites, in the structure's order.", "r²SCAN binds monovalent Cu in oxides too weakly against divalent Cu and the metal, by about 0.1 eV for each Cu atom in our test against measurement. So it makes Cu₂O unstable against CuO and Cu, though the real one is stable."], "caution": "Some of these results are doubtful; see the notes after them.", "structure": {"cell": {"a": 4.4, "c": 8.709}, "sites": [["Cu", "2a", 0, 0, 0], ["Cr", "2a", 0, 0, 0.3314], ["As", "2a", 0, 0, 0.6649], ["O", "4c", 0.1879, 0.1879, 0.5039], ["O", "4c", 0.1968, 0.1968, 0.8232], ["O", "4c", 0.2065, 0.2065, 0.1705]], "relaxed_in": "r²SCAN+U (U = 1 eV on Cr)", "starting_structure": "a calculated one from the Alexandria database"}, "values": {"magnetic_order": "ferrimagnetic", "kind_of_order_is_decided_in_this_method": true, "net_moment_μB_per_formula_unit": 0.0, "site_moments_μB": {"Cu": 1.03, "Cr": -1.7, "O1": 0.14, "O2": 0.21, "O3": 0.15}, "list_of_orders": [{"order": "the ground state's order (spins opposed in all of the Cr–Cu pairs at 2.87 Å, all at 3.45 Å and all at 5.83 Å)", "energy_meV_per_magnetic_atom": -104}, {"order": "spins opposed in all of the Cr–Cu pairs at 2.87 Å, half at 3.45 Å and all at 5.83 Å", "energy_meV_per_magnetic_atom": -90}, {"order": "spins opposed in all of the Cr–Cu pairs at 2.87 Å, half at 3.45 Å and none at 5.83 Å", "energy_meV_per_magnetic_atom": -90}, {"order": "spins opposed in none of the Cr–Cu pairs at 2.87 Å, all at 3.45 Å and none at 5.83 Å", "energy_meV_per_magnetic_atom": -66}, {"order": "parallel spins", "energy_meV_per_magnetic_atom": 0}]}, "ground_state": {"method": "r²SCAN+U", "program": "dft", "energy_above_hull_meV_per_atom": 51}, "notes_on_the_results": {"notes": ["By their coarse meshes of k-points, the list's energies can be several meV off.", "Spins are opposed in all of the Cr–Cu pairs at 2.89 Å and in all at 3.44 Å.", "This is the lowest state found from 20 collinear starts. The list's distances and energies, per Cu or Cr atom, are from rougher runs with fewer k-points, on the structure relaxed from parallel spins. With the two compared states relaxed and with the full k-points, this state lies 108 meV per Cu or Cr atom below parallel spins. The list leaves out further states, from −64 up.", "The electrons with a U may settle in several states, and this is the lowest that a search found in this cell.", "The crystal has moments on Cu, which has no U, and in our tests on such compounds so narrow a gap in r²SCAN+U was typically a seventh of HSE06's."]}}